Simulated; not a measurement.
{"formula": "W2Mo9", "space_group": "C2/m", "property": "relaxed structure and formation energy", "method": {"name": "r²SCAN", "program": "dft", "known_error": "On alloys and other crystals with few anions or none in our tests, it missed measured formation enthalpies by 0.05 eV per atom and volumes by 1.5% on average. Its competing phases and elements may have used any of our builds. Put on one zero, their energies agreed within 0.13 meV per atom in nine of ten, but about one magnetic run in fifty ended in another state."}, "notes": ["A learned potential took the relaxation's first steps, and DFT finished it. No distortion of lower symmetry was looked for, except any that an order of spins or orbitals brings, so the crystal may be unstable against one.", "The values with spin–orbit coupling rest on a further run, with no atom moved. All the others leave it out.", "The hull is built from a list of measured and predicted phases of these elements, in the same method. Most of those were relaxed by a learned potential and then loosely by DFT, which in a few left the potential's cell as it was.", "In our tests the cohesive energies of 22 transition metals missed by 0.4 eV per atom on average, and a compound carries its elements' errors in proportion.", "The states at the Fermi level are averaged over about 0.1 eV.", "A label such as Mo1 counts that element's sites, in the structure's order.", "The formation energy is relative to bcc W and bcc Mo.", "Our list of phases has no other structure of this formula, so none was compared."], "structure": {"cell": {"a": 9.974, "b": 3.155, "c": 11.366, "beta": 105.26}, "sites": [["W", "4i", 0.091, 0, 0.6365], ["Mo", "2a", 0, 0, 0], ["Mo", "4i", 0.1816, 0, 0.2725], ["Mo", "4i", 0.273, 0, 0.9093], ["Mo", "4i", 0.3637, 0, 0.5457], ["Mo", "4i", 0.4543, 0, 0.1816]], "relaxed_in": "r²SCAN", "before_relaxation": {"source": "a guess, made by putting other elements into another crystal's structure, and relaxing or resizing it with learned potentials", "space_group": "C2/m", "cell": {"a": 10.012, "b": 3.167, "c": 11.411, "beta": 105.31}, "sites": [["W", "4i", 0.0909, 0, 0.6362], ["Mo", "2a", 0, 0, 0], ["Mo", "4i", 0.1811, 0, 0.2729], ["Mo", "4i", 0.2726, 0, 0.9086], ["Mo", "4i", 0.3634, 0, 0.5455], ["Mo", "4i", 0.4541, 0, 0.1815]]}}, "values": {"formation_energy_eV_per_atom": 0.0, "energy_above_hull_meV_per_atom": 2, "cohesive_energy_eV_per_atom": 6.06, "band_gap_eV": 0.0, "states_at_fermi_level_per_eV_per_atom": 0.52, "unenhanced_sommerfeld_coefficient_mJ_per_K2_per_mol_of_atoms": 1.22, "density_g_per_cm3": 11.85, "volume_Å3_per_atom": 15.68, "magnetic_order": "none", "formation_energy_with_spin_orbit_eV_per_atom": 0.003, "band_gap_with_spin_orbit_eV": 0.0, "states_at_fermi_level_with_spin_orbit_per_eV_per_atom": 0.51, "dimensions_of_bonding": 3, "is_polar": false, "nearest_neighbours_Å": {"Mo–Mo": 2.73, "W–Mo": 2.73}, "neighbours": {"W": "11 Mo (8 at 2.73 and 3 at 3.15 Å) and 3 W (2 at 3.15 and 1 at 3.16 Å)", "Mo1": "14 Mo (8 at 2.73, 4 at 3.15 and 2 at 3.16 Å)", "Mo2": "11 Mo (6 at 2.73, 4 at 3.15 and 1 at 3.16 Å) and 3 W (2 at 2.73 and 1 at 3.15 Å)", "Mo3": "13 Mo (8 at 2.73, 4 at 3.15 and 1 at 3.16 Å) and 1 W at 3.15 Å", "Mo4": "9 Mo (4 at 2.73, 3 at 3.15 and 2 at 3.16 Å) and 5 W (4 at 2.73 and 1 at 3.15 Å)", "Mo5": "12 Mo (6 at 2.73 and 6 at 3.15 Å) and 2 W at 2.73 Å"}, "lowest_mixture_of_other_formulas": [{"formula": "Mo", "share_of_atoms": 0.636}, {"formula": "WMo", "space_group": "Pm-3m", "share_of_atoms": 0.364, "formation_energy_eV_per_atom": -0.008, "structure_is_from": "OQMD"}], "energy_above_that_mixture_meV_per_atom": 2}, "notes_on_the_results": {"notes": ["The relaxed crystal is itself among the listed phases, one built by analogy with a form of W₂MoAl₈.", "No lower state came from starting with parallel spins."]}, "run_times": {"relaxation_and_ground_state": ["The learned potential PET-MAD, first guess at the structure, which DFT may not use (11 atoms): 14 s on 4 vCPUs (AMD EPYC).", "r²SCAN single point, 2 runs (11 atoms): 12 s (225 k-points, light settings) and 16 s (60 k-points, spin-polarised) on 4 vCPUs (AMD EPYC).", "r²SCAN single point, 3 runs (11 atoms): from 6 s (540 k-points) to 9 s (225 k-points, spin-polarised, light settings) on 16 vCPUs (AMD EPYC), summing to 23 s.", "r²SCAN relaxation, 2 runs (11 atoms): 14 s (240 k-points, 5 steps) and 15 s (540 k-points, 4 steps) on 16 vCPUs (AMD EPYC).", "r²SCAN single point with band energies (11 atoms, 324 k-points, bands at 360 k-points): 17 s on 16 vCPUs (AMD EPYC).", "r²SCAN single point with density of states (11 atoms, 135 k-points, 1,080-point k-mesh for the density of states): 18 s on 16 vCPUs (AMD EPYC).", "r²SCAN+SOC single point with density of states (11 atoms, 135 k-points, 1,080-point k-mesh for the density of states): 45 s on 16 vCPUs (AMD EPYC).", "Together these used 38 vCPU-minutes."]}}